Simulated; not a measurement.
{"formula": "Ba3Fe3N5", "space_group": "P-1", "property": "relaxed structure and formation energy", "method": {"name": "r²SCAN", "program": "dft", "known_error": "On magnetic metals in our tests, it missed measured formation enthalpies by 0.08 eV per atom and volumes by 2% on average. Its competing phases and elements may have used any of our builds. Put on one zero, their energies agreed within 0.13 meV per atom in nine of ten, but about one magnetic run in fifty ended in another state."}, "notes": ["A learned potential took the relaxation's first steps, and DFT finished it. No distortion of lower symmetry was looked for, except any that an order of spins or orbitals brings, so the crystal may be unstable against one.", "The hull is built from a list of measured and predicted phases of these elements, in the same method. Most of those were relaxed by a learned potential and then loosely by DFT, which in a few left the potential's cell as it was.", "In our tests the cohesive energies of 22 transition metals missed by 0.4 eV per atom on average, and a compound carries its elements' errors in proportion.", "A label such as Ba1 counts that element's sites, in the structure's order.", "The formation energy is relative to bcc Ba, ferromagnetic bcc Fe and N₂ molecules.", "Our list of phases has no other structure of this formula, so none was compared.", "The relaxed crystal is itself among the listed phases, one from the Materials Project.", "r²SCAN can give a metal moments that are too large, or that the real one lacks, and can choose the wrong order."], "caution": "Some of these results are doubtful; see the notes after them.", "values": {"formation_energy_eV_per_atom": -0.559, "energy_above_hull_meV_per_atom": 15, "cohesive_energy_eV_per_atom": 4.56, "band_gap_eV": 0.0, "states_at_fermi_level_per_eV_per_atom": 0.19, "unenhanced_sommerfeld_coefficient_mJ_per_K2_per_mol_of_atoms": 0.46, "density_g_per_cm3": 5.8, "volume_Å3_per_atom": 16.91, "magnetic_order": "antiferromagnetic", "kind_of_order_is_decided_in_this_method": true, "net_moment_μB_per_formula_unit": 0.0, "dimensions_of_bonding": 3, "is_polar": false, "nearest_neighbours_Å": {"Fe–N": 1.82, "Ba–N": 2.69}, "neighbours": {"Ba1": "7 N at 2.71 to 3.23 Å and 1 Fe at 3.01 Å [1 more N at 3.56 Å]", "Ba2": "5 N at 2.69 to 2.90 Å [1 more N at 3.55 Å]", "Ba3": "6 N at 2.74 to 3.01 Å", "Fe1": "4 N at 1.85 to 2.05 Å and 2 Fe at 2.44 and 2.94 Å [FeN₄ tetrahedron, uneven bonds, angles 101 to 116°]", "Fe2": "4 N at 1.82 to 1.89 Å and 1 Fe at 2.52 Å [FeN₄ tetrahedron, angles 95 to 123°]", "Fe3": "3 N (1 at 1.82, 1 at 1.85 and 1 at 1.88 Å) and 1 Fe at 2.94 Å [FeN₃ trigonal plane]", "N1": "3 Fe (1 at 1.88, 1 at 1.90 and 1 at 2.05 Å) and 3 Ba (1 at 2.78, 1 at 2.87 and 1 at 3.12 Å)", "N2 and N3": "2 Fe at 1.85 to 1.91 Å (85 to 102° apart) and 4 Ba at 2.74 to 3.07 Å", "N4": "2 Fe at 1.82 and 1.85 Å (161° apart) and 3 Ba (1 at 2.69, 1 at 2.71 and 1 at 3.00 Å)", "N5": "2 Fe at 1.82 and 1.88 Å (156° apart) and 4 Ba at 2.84 to 3.23 Å"}, "shortest_distances_of_other_pairs_Å": {"Ba–Ba": 3.49}, "lowest_mixture_of_other_formulas": [{"formula": "Ba2Fe2N3", "space_group": "Cmce", "share_of_atoms": 0.636, "formation_energy_eV_per_atom": -0.575, "structure_is_from": "Alexandria"}, {"formula": "BaFeN2", "space_group": "Cmce", "share_of_atoms": 0.364, "formation_energy_eV_per_atom": -0.573, "structure_is_by_analogy": true}], "energy_above_that_mixture_meV_per_atom": 15}, "structure": {"cell": {"a": 5.891, "b": 7.946, "c": 8.96, "alpha": 105.01, "beta": 105.19, "gamma": 102.65}, "sites": [["Ba", "2i", 0.172, 0.3673, 0.3836], ["Ba", "2i", 0.2118, 0.2268, 0.7368], ["Ba", "2i", 0.2627, 0.9256, 0.1191], ["Fe", "2i", 0.1819, 0.4829, 0.0901], ["Fe", "2i", 0.4004, 0.8367, 0.4866], ["Fe", "2i", 0.4125, 0.6727, 0.8289], ["N", "2i", 0.1758, 0.5722, 0.9127], ["N", "2i", 0.2506, 0.2544, 0.0605], ["N", "2i", 0.2708, 0.0207, 0.438], ["N", "2i", 0.3449, 0.6583, 0.2952], ["N", "2i", 0.3346, 0.7328, 0.6433]], "relaxed_in": "r²SCAN", "before_relaxation": {"source": "a calculated one from the Materials Project", "space_group": "P-1", "cell": {"a": 5.88, "b": 7.882, "c": 8.749, "alpha": 104.34, "beta": 103.81, "gamma": 104.28}, "sites": [["Ba", "2i", 0.1635, 0.3593, 0.3871], ["Ba", "2i", 0.2205, 0.2269, 0.7419], ["Ba", "2i", 0.2618, 0.9303, 0.1153], ["Fe", "2i", 0.1684, 0.4926, 0.0955], ["Fe", "2i", 0.395, 0.837, 0.4843], ["Fe", "2i", 0.412, 0.6608, 0.8219], ["N", "2i", 0.17, 0.5725, 0.9095], ["N", "2i", 0.2565, 0.2756, 0.0763], ["N", "2i", 0.2676, 0.0234, 0.4447], ["N", "2i", 0.3185, 0.6674, 0.2917], ["N", "2i", 0.3521, 0.7361, 0.6467]]}}, "notes_on_the_results": {"notes": ["The states at the Fermi level are averaged over about 0.1 eV. Its bands overlap so little that this average may be what gives it most of them, so they and the Sommerfeld coefficient are only rough.", "Through its 7 N, Ba1 shares faces with 1 Ba and 1 Fe, edges with 3 Ba and 4 Fe, and corners with 10 Ba and 4 Fe. Through its 5 N, Ba2 shares edges with 2 Ba and 2 Fe, and corners with 9 Ba (Ba–N–Ba 74 to 166°) and 7 Fe. Through its 6 N, Ba3 shares a face with 1 Ba, edges with 3 Ba and 5 Fe, and corners with 7 Ba (Ba–N–Ba 79 to 166°) and 3 Fe. Through its 4 N, Fe1 shares a face with 1 Ba, edges with 3 Ba and 1 Fe, and corners with 4 Ba and 4 Fe (Fe–N–Fe 102 to 161°). Through its 4 N, Fe2 shares edges with 5 Ba and 1 Fe, and corners with 5 Ba and 2 Fe (Fe–N–Fe 156 to 161°). Through its 3 N, Fe3 shares edges with 3 Ba, and corners with 5 Ba and 4 Fe (Fe–N–Fe 102 to 156°).", "Any gap is under 0.05 eV, as the valence and conduction bands touch or nearly do.", "Its bands, in r²SCAN, touch or overlap only slightly, and that functional can close a real gap."]}, "run_times": {"relaxation_and_ground_state": ["The learned potential PET-OMat, first guess at the structure, which DFT may not use (22 atoms): 7 s on 4 vCPUs (Intel Xeon).", "r²SCAN single point, 2 runs (22 atoms, spin-polarised): 4.2 min (36 k-points) and 13 min (140 k-points, light settings) on 16 vCPUs (AMD EPYC).", "r²SCAN relaxation, 8 runs (spin-polarised): from 92 s (22 atoms, 120 k-points, 7 steps) to 3.9 min (44 atoms, 60 k-points, 11 steps) on 16 vCPUs (AMD EPYC), summing to 21 min.", "r²SCAN single point, 57 runs: from 15 s (22 atoms, 140 k-points, light settings) to 2.9 min (22 atoms, 140 k-points, spin-polarised, light settings) on 16 vCPUs (AMD EPYC), summing to 45 min.", "r²SCAN single point with band energies, 3 runs (44 atoms, 140 k-points, spin-polarised): from 2.1 min (bands at 30 k-points) to 6.3 min (bands at 216 k-points) on 16 vCPUs (AMD EPYC), summing to 11 min.", "Together these used 25 vCPU-hours."]}}